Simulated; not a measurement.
{"formula": "C7H13BCl3NTi", "space_group": "P2_1", "property": "band gap", "method": {"name": "HSE06, without phonons or spin–orbit coupling, but for the values that name the coupling", "program": "dft", "known_error": ""}, "notes": ["Coordinates of k are in the reciprocal axes of the conventional cell."], "caution": "The crystal's structure or ground state is in some doubt; see the notes after the results.", "structure": {"cell": {"a": 6.549, "b": 12.333, "c": 7.514, "beta": 105.86}, "sites": [["N", "2a", 0.2106, 0.0025, 0.4648], ["H", "2a", -0.0047, -0.0009, 0.1996], ["H", "2a", 0.0762, 0.1304, 0.2877], ["H", "2a", 0.1334, 0.8357, 0.3829], ["H", "2a", 0.2542, 0.0467, 0.2098], ["H", "2a", 0.2847, 0.2304, 0.5421], ["H", "2a", 0.2711, 0.6945, 0.6633], ["H", "2a", 0.3335, 0.4455, 0], ["H", "2a", 0.3531, 0.7484, 0.8906], ["H", "2a", 0.4206, 0.2136, 0.7774], ["H", "2a", 0.4627, 0.2353, 0.2411], ["H", "2a", 0.4468, 0.6911, 0.3933], ["H", "2a", 0.4284, 0.9173, 0.0549], ["H", "2a", 0.5005, 0.0532, 0.0258], ["Ti", "2a", 0.015, 0.968, 0.6674], ["B", "2a", 0.3436, 0.0575, 0.6298], ["C", "2a", 0.1282, 0.0472, 0.2795], ["C", "2a", 0.2076, 0.8906, 0.4942], ["C", "2a", 0.3264, 0.8665, 0.6753], ["C", "2a", 0.4013, 0.1802, 0.6391], ["C", "2a", 0.3721, 0.7549, 0.7512], ["C", "2a", 0.3921, 0.9656, 0.7712], ["C", "2a", 0.4992, 0.4707, 0.0269], ["Cl", "2a", 0.0073, 0.6278, 0.1933], ["Cl", "2a", 0.0421, 0.343, 0.1362], ["Cl", "2a", 0.2796, 0.4663, 0.5698]], "relaxed_in": "r²SCAN+rVV10", "starting_structure": "a measured one from the Crystallography Open Database"}, "values": {"band_gap_eV": 2.99, "gap_type": "indirect, but nearly direct", "valence_top_at": "zone-boundary point k = (0.5, 0, 0)", "conduction_bottom_at": "Γ", "least_direct_gap_eV": 3.01, "least_direct_gap_at": "zone-boundary point k = (0.5, 0, 0)", "band_gap_with_spin_orbit_eV": 2.99}, "ground_state": {"method": "r²SCAN+rVV10", "program": "dft", "energy_above_hull_meV_per_atom": 126, "band_gap_eV": 2.01, "magnetic_order": "none"}, "notes_on_the_results": {"notes": ["Spin–orbit coupling doesn't change the gap in r²SCAN on this structure, and so is taken not to change HSE06's.", "The remaining notes are on the crystal's structure and ground state.", "The crystal's relaxation moved far from the starting structure.", "Its volume ends 6% smaller than in the measured structure from which it began. The calculation leaves out thermal and zero-point expansion."]}, "run_times": {"this_property": ["HSE06 single point with band energies (52 atoms, 18 k-points, bands at 6 k-points): 31 s on 32 vCPUs (AMD EPYC).", "r²SCAN single point, 2 runs (52 atoms): 10 s (20 k-points) and 29 s (90 k-points) on 16 vCPUs (AMD EPYC).", "r²SCAN single point with band energies, 3 runs (52 atoms, 20 k-points): from 16 s (bands at 11 k-points) to 41 s (bands at 69 k-points) on 16 vCPUs (AMD EPYC), summing to 80 s.", "r²SCAN+SOC single point with band energies (52 atoms, 20 k-points, with a search for the band edges over many further k-points): 2.0 min on 16 vCPUs (AMD EPYC).", "Together these used 81 vCPU-minutes.", "Of these, the runs added for a study of the band edges with spin–orbit coupling (methods run: r²SCAN, r²SCAN+SOC) used 64 vCPU-minutes.", "A calculation may also rest on runs that weren't added for it."]}}